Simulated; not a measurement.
{"formula": "ScFe4Ru", "space_group": "F-43m", "property": "orbital make-up of the electronic states", "method": {"name": "r²SCAN, with Löwdin's projections of the states", "program": "our DFT code", "known_error": "In our tests on 61 crystals, our DFT code and VASP agreed within 0.05 eV on a centre and 1 point on a share nine times in ten, but another choice of orbitals often changes a share by 10 to 60% of itself, and typically moves a centre by 0.1 eV, or by 0.3 for an early metal's d and 0.7 for a metal's p."}, "notes": ["Our DFT code projects the states on free atoms' orbitals, made orthogonal by Löwdin's method, and our own script averages over energy, so counts and shares are approximate.", "A shell's centre is the mean energy of the middle 80% of its filled states, over all its element's atoms, and its marks are the means around their 10% and 90% points. Its count includes its share of the bonds, so a formally empty shell has one too.", "Energies are from the Fermi level, and states are counted down to −12 eV, or −17 for Sc 3d. A shell may have gaps between its marks, so its centre is a mean and needn't be a level. Weight in a distant band can pull a mark far out, and the centre too.", "Densities of states are of both spins, and are converged to about 5%, except beside narrow peaks and in dips. Those at the Fermi level are averaged over about 0.1 eV, so beside a steep edge they take in its tail.", "The rest of the states lies in shells that aren't named, such as most elements' outer s, or in no orbital, as between the atoms. Most metals' empty p shells aren't projected on, so their neighbours' counts and shares take in part of that weight.", "The d shell of Sc is wide enough to take in part of the neighbours' states, so its weight in the filled states and at the Fermi level can be too high.", "The remaining notes are on the crystal's structure and ground state.", "r²SCAN puts the magnetic metals Cr, Fe and Co too low in energy beside many of their compounds, so one that has been made can seem unstable, most of all where that element is among its competing phases.", "r²SCAN can give a metal moments that are too large, or that the real one lacks, and can choose the wrong order."], "caution": "The crystal's structure or ground state is in some doubt; see the notes after the results.", "values": {"filled_shells": {"Sc 3d": {"electrons_per_atom": 1.9, "centre_eV": -1.92, "lower_mark_eV": -4.3, "upper_mark_eV": -0.5}, "Fe 3d": {"electrons_per_atom": 6.7, "centre_eV": -2.4, "lower_mark_eV": -4.3, "upper_mark_eV": -0.7}, "Ru 4d": {"electrons_per_atom": 7.4, "centre_eV": -1.99, "lower_mark_eV": -4.0, "upper_mark_eV": -0.8}}, "states_at_the_fermi_level_per_eV_per_atom": 0.22, "mean_states_per_eV_per_atom_in_ranges_from_the_fermi_level": {"−1.5 to 0 eV": 1.51, "−0.3 to 0 eV": 0.24, "0 to 0.3 eV": 0.3, "0 to 1.5 eV": 0.7}, "shares_at_the_fermi_level_percent": {"Fe 3d": 29, "Ru 4d": 22, "Sc 3d": 13, "the rest": 35}, "states_at_the_fermi_level_per_eV_per_atom_of_its_element": {"Sc 3d": 0.17, "Fe 3d": 0.095, "Ru 4d": 0.29}}, "structure": {"cell": {"a": 6.89}, "sites": [["Sc", "4a", 0, 0, 0], ["Fe", "16e", 0.6251, 0.6251, 0.6251], ["Ru", "4c", 0.25, 0.25, 0.25]], "relaxed_in": "r²SCAN", "starting_structure": "a calculated one from the Alexandria database"}, "ground_state": {"method": "r²SCAN", "program": "our DFT code", "energy_above_hull_meV_per_atom": 88, "magnetic_order": "ferromagnetic"}, "notes_on_the_results": {"notes": ["Within 1.5 eV of the Fermi level the density of states, per eV and atom and averaged over about 0.1 eV, is highest (2.85) at −1.00 eV. It stays above half of that from −1.33 to −0.48 eV. Within 1.5 eV of the Fermi level it is lowest (0.22) at the Fermi level.", "The remaining notes are on the crystal's structure and ground state.", "The ground state leaves out spin–orbit coupling, which is strong on Ru, and can change or remove the moments, and with them the order and any gap."]}, "run_times": {"this_property": ["Our DFT code, r²SCAN single point with density of states (6 atoms, 9×9×9 k-mesh, 17×17×17 k-mesh for the density of states, spin-polarised): 86 s on 4 vCPUs (Intel Xeon)."]}}